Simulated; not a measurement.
{"step": "Si3H8* + Cl* → SiH3SiH2SiH2* + HCl*", "face": "CsCl-type RuSi(110)", "about": "Part of a network of reactions for the thermal atomic layer deposition of RuSi on itself. The slab was cut from the crystal at rev-vdW-DF2's lattice (a = 2.931 Å), and is 6.3 Å thick, with its lowest 50% of atoms held and Ru and Si outermost. In rev-vdW-DF2 it had the lowest surface energy of 8 endings of 5 low-index faces that aren't polar, each in its smallest cell, at chemical potentials midway between those of the film's equilibria with its two neighbouring solids. In rev-vdW-DF2's tests of this slab with Cl, CO and an adatom, a finer k-mesh than the energies' moved an energy of adsorption by up to 0.03 eV (1.5%), a wider cell (where the site was the same) by 0.02 eV (1.1%), and more held layers by 0.04 eV (2.2%), where the percentages are of those energies' mean size. The film is taken to be this form of the crystal, though it may grow in another, or be amorphous.", "method": "Plane-wave PAW DFT in our DFT code. rev-vdW-DF2 made the structures and vibrations, from starts that learned potentials proposed, and r²SCAN+rVV10, optB88-vdW and RPBE are single points on those structures. optB88-vdW is close kin to rev-vdW-DF2, so their agreement shows little, and RPBE has no dispersion, so it binds large fragments too weakly. A star marks what is adsorbed. Each fragment is alone in its cell on a clean face, where a film that grows is crowded and rough. Energies are electronic, with no zero-point energy unless they say so. The slab is Ru32Si32, with its lowest 32 atoms held, in a cell of 0.97 nm² by 25 Å, with a dipole correction. Its k-mesh is 2×2 shifted for structures and 3×3 for energies, which are extrapolated from a Gaussian smearing of 0.2 eV. Each energy had a search for lower electronic states. rev-vdW-DF2's also tested for a magnet, and the other methods have spin only where it found one. Wavenumbers are with the slab held still, so by the reduced mass the stretch of a bond to one of its atoms is too low, by up to about half where that atom is much the lighter. Reactants and products are each at their lowest found, and apart, from runs that aren't among those timed here. For a metal complex that any cycle doses, a whole silane, H2, O2, O3 and N2O, that is only among the forms in which it lands from the gas. Atoms count as bonded within 1.22 times the sum of their covalent radii plus 0.1 Å, and hollows of different stacking aren't told apart.", "search": "The learned potential PET-MAD began 18 scans and 40 guesses with the bonds half made, and refined the lowest, which it also tried at 24 other places. Another learned potential climbed from 32 copies of the lowest tops. A second search began from a low pose of Si3H8* that DFT had relaxed. DFT tried 5 of the lowest paths, and a lower one may exist. Moves between sites and conformers are taken to be faster than the step. One calculator jumped between all these structures, which is the likely cause of any warning on its trajectory's energy.", "known_errors": ["Against 15 barriers of small molecules on Ru, Rh, Ir and NiAl, derived from measurements (three are those of functionals that match molecular beams, one of them RPBE), the mean absolute error was 0.41 eV (46% of the mean size) in rev-vdW-DF2, 0.50 (55%) in r²SCAN+rVV10, 0.35 (39%) in optB88-vdW and 0.16 (18%) in RPBE. On average rev-vdW-DF2 put the 7 from the gas 0.56 eV (77%) too low, the 5 splittings on the surface 0.29 eV (31%) too low and the 3 recombinations 0.28 eV (22%) too high. In rev-vdW-DF2, 29 differences between them of over 0.2 eV (0.87 on average) were 58% off, and 86% had the right sign. So rev-vdW-DF2 missed our pass mark (0.2 eV and 25%, with differences under 50% off and 85% right in sign). RPBE met it. Trends between faces are barely tested. No measured case had a halogen, a precursor or a large ligand, or was on Mo or a silicide.", "A random 162 steps were searched again on PET-MAD alone, about three times as hard and from another seed. In rev-vdW-DF2 its top was over 0.1 eV lower (about 14% of a typical barrier) in 24, and that much higher in 11. Only 10 of the lower ones were converged saddles that lead to the products, and those were at most 0.5 eV lower.", "As a test of the program alone, VASP made r²SCAN+rVV10 single points on the same structures for 1099 steps of smaller fragments without spin. Its barriers differed from our DFT code's by a mean 0.004 eV (0.6% of their mean size), and by at most 0.03."], "outcome": "The top is a saddle that was converged on DFT's forces, with a negative curvature along its mode. DFT relaxations from its two sides gave the structures before and after it. Those could stop at 0.05 eV/Å, so either may be a shelf and no true minimum.", "top_above_the_reactants_eV": {"rev-vdW-DF2": 1.11, "r²SCAN+rVV10": 1.08, "optB88-vdW": 1.19, "RPBE": 1.16, "range": "0.11 eV, 10% of their mean size (0.11 eV without RPBE)"}, "rates": {"about": "By transition-state theory, at kT/h over the highest in free energy of the top and the two sides, with no tunnelling, diffusion or count of equivalent paths. Where two fragments meet, a constant is per site, and is to be multiplied by both coverages. The adsorbate's atoms vibrate harmonically on a rigid slab, with imaginary modes and those under 50 cm⁻¹ raised to that, which understates the entropy of what is loosely bound.", "°C": [200, 300, 400], "forward": {"rev-vdW-DF2_zero_point_change_to_the_top_eV": -0.1, "rev-vdW-DF2_prefactor_over_the_top_at_300_°C_per_s": "1.1e+12", "log10_rate_constant_per_s": {"rev-vdW-DF2": [1.2, 3.1, 4.5], "r²SCAN+rVV10": [1.5, 3.4, 4.7], "optB88-vdW": [0.4, 2.4, 3.9], "RPBE": [0.6, 2.6, 4.1], "range": [1.1, 1.0, 0.8], "range_without_RPBE": [1.1, 1.0, 0.8]}}, "backward": {"rev-vdW-DF2_zero_point_change_to_the_top_eV": -0.07, "rev-vdW-DF2_prefactor_over_the_top_at_300_°C_per_s": "1.2e+11", "log10_rate_constant_per_s": {"rev-vdW-DF2": [9.5, 9.7, 9.9], "r²SCAN+rVV10": [10.7, 10.7, 10.7], "optB88-vdW": [8.6, 9.0, 9.2], "RPBE": [7.4, 8.0, 8.4], "range": [3.3, 2.7, 2.3], "range_without_RPBE": [2.1, 1.7, 1.5]}}}, "in_rev-vdW-DF2": {"apart": {"Si3H8*": "Si to 2 Ru (×3); H to 1 Ru (×2)", "Cl*": "Cl to 2 Ru", "HCl*": "Cl to 1 Ru", "SiH3SiH2SiH2*": "Si to 2 Ru (×3); H to 1 Ru"}, "along_the_path": {"before": {"eV_against_the_top_on_the_structures_mesh": -1.01, "parting_Si1–H3_Å": 1.49, "forming_H3–Cl12_Å": 3.32, "bonded": "Si to 2 Ru (×3); H to 1 Ru (×2); Cl to 1 Ru"}, "top": {"eV_against_the_top_on_the_structures_mesh": 0.0, "parting_Si1–H3_Å": 2.13, "forming_H3–Cl12_Å": 1.44, "bonded": "Si to 2 Ru and 1 Si; H to 1 Ru (×2); Si to 2 Ru (×2); Cl to 1 Ru"}, "after": {"eV_against_the_top_on_the_structures_mesh": -0.04, "parting_Si1–H3_Å": 2.73, "forming_H3–Cl12_Å": 1.31, "bonded": "Si to 2 Ru and 1 Si; H to 1 Ru (×2); Si to 2 Ru (×2); Cl to 1 Ru"}}, "at_the_top": {"bonds_to_the_slab_Å": {"Si1–Si(s)": [2.33], "Si1–Ru(s)": [2.38, 2.5], "H4–Ru(s)": [1.75], "Si5–Ru(s)": [2.44, 2.44], "Si8–Ru(s)": [2.42, 2.56], "H9–Ru(s)": [1.74], "Cl12–Ru(s)": [2.53]}, "own_bonds_Å": {"Si1–H2": 1.49, "Si1–H4": 1.71, "Si1–Si5": 2.9, "Si5–H6": 1.5, "Si5–H7": 1.5, "Si5–Si8": 2.88, "Si8–H9": 1.7, "Si8–H10": 1.5, "Si8–H11": 1.5, "H3–Cl12": 1.44}, "bader_charge_e": 0.34, "bader_charges_e": {"Si1": 1.12, "Si5": 1.56, "Si8": 1.86, "Cl12": -0.35}, "work_function_eV": {"clean": 5.14, "with_it": 4.84}, "d_band_centre_of_the_bonded_atoms_when_clean_eV": -1.33, "largest_move_of_a_slab_atom_Å": 0.23, "wavenumbers_cm-1": "166i 77 89 106 151 179 216 247 262 293 299 322 362 408 453 512 517 527 550 571 612 643 648 683 929 949 1126 1182 1188 1533 1548 2072 2081 2108 2115 2123", "structure_Å": "Si1 0.00 0.00 1.72; H2 0.04 0.02 3.22; H3 1.29 -1.65 2.16; H4 -1.50 -0.81 1.70; Si5 1.03 2.69 1.99; H6 2.00 1.94 2.86; H7 0.09 3.36 2.94; Si8 2.68 5.05 2.04; H9 3.69 6.38 1.71; H10 1.70 5.79 2.91; H11 3.66 4.40 2.97; Cl12 1.78 -2.97 2.44; Si(s) 1.29 -0.90 -0.01; Ru(s) -1.56 -0.80 -0.05; Ru(s) 0.08 1.64 0.00; Ru(s) 1.94 3.88 0.06; Ru(s) 3.56 6.28 -0.03; Ru(s) 1.99 -3.27 -0.06"}}, "run_times": ["a search for a fragment's poses with the learned potential PET-MAD (75 atoms): 944 s on 16 vCPUs (AMD EPYC).", "a search for a step's saddles with the learned potential PET-MAD, 2 runs (76 atoms): 708 to 928 s each on 16 vCPUs (AMD EPYC, Intel Xeon).", "rev-vdW-DF2 search for a saddle and its ends in our DFT code, with the learned potential PET-MAD choosing the steps, 2 runs (76 atoms): 1,255 to 1,403 s each on 16 vCPUs (AMD EPYC, Intel Xeon).", "rev-vdW-DF2 relaxation of a slab in our DFT code (64 atoms): 22 s on 16 vCPUs (AMD EPYC).", "rev-vdW-DF2 single point on a slab in our DFT code, with a search for lower electronic states, 3 runs (64 to 76 atoms): 13 to 421 s each on 16 vCPUs (AMD EPYC, Intel Xeon).", "r²SCAN+rVV10 single point on a slab in our DFT code, with a search for lower electronic states, 2 runs (64 to 76 atoms): 79 s each on 16 vCPUs (AMD EPYC).", "optB88-vdW single point on a slab in our DFT code, with a search for lower electronic states, 2 runs (64 to 76 atoms): 22 to 26 s each on 16 vCPUs (AMD EPYC).", "RPBE single point on a slab in our DFT code, with a search for lower electronic states, 2 runs (64 to 76 atoms): 19 to 34 s each on 16 vCPUs (AMD EPYC, Intel Xeon).", "searches for saddles and their ends with a learned potential, and not DFT (76 atoms): 16 s on one shared H100.", "rev-vdW-DF2 force constants of an adsorbate by finite differences in our DFT code, 2 runs (76 atoms): 389 to 632 s each on 16 vCPUs (Intel Xeon)."]}